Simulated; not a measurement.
{"formula": "CsP4H7", "space_group": "P1", "property": "relaxed structure and formation energy", "method": {"name": "r²SCAN", "program": "dft", "known_error": "On compounds other than oxides and halides in our tests, it missed measured formation enthalpies by 0.06 eV per atom and volumes by 1.6% on average. Its competing phases and elements may have used any of our builds. Put on one zero, their energies agreed within 0.13 meV per atom in nine of ten, but about one magnetic run in fifty ended in another state."}, "notes": ["The hull is built from a list of measured and predicted phases of these elements, in the same method. Most of those were relaxed by a learned potential and then loosely by DFT, which in a few left the potential's cell as it was.", "The formation energy leaves out zero-point energy, which matters with so much hydrogen.", "A label such as P1 counts that element's sites, in the structure's order.", "The formation energy is relative to bcc Cs, black P (measured enthalpies usually start from red P or else from white P, which lies higher) and H₂ molecules.", "Our list of phases has no other structure of this formula, so none was compared.", "The gap in r²SCAN is typically 20 to 30% too narrow, by our tests."], "values": {"formation_energy_eV_per_atom": -0.133, "energy_above_hull_meV_per_atom": 40, "cohesive_energy_eV_per_atom": 2.68, "band_gap_eV": 2.26, "gap_is_direct": false, "least_direct_gap_eV": 2.42, "density_g_per_cm3": 2.08, "volume_Å3_per_atom": 17.58, "magnetic_order": "none", "dimensions_of_bonding": 3, "is_polar": true, "nearest_neighbours_Å": {"P–H": 1.42, "Cs–H": 3.09}, "neighbours": {"Cs": "10 H at 3.09 to 3.85 Å and 8 P at 3.64 to 3.95 Å [1 more P at 4.10 Å]", "P1": "1 H at 1.43 Å, 1 P at 2.17 Å and 2 Cs at 3.83 Å", "P2": "2 H at 1.43 and 1.44 Å (92° apart), 1 P at 2.17 Å and 2 Cs at 3.64 and 3.82 Å", "P3": "2 H at 1.42 Å (94° apart), 1 P at 2.21 Å and 1 Cs at 3.69 Å", "P4": "2 H at 1.42 and 1.43 Å (94° apart) and 1 P at 2.21 Å", "H1": "1 P at 1.44 Å and 2 Cs at 3.24 Å", "H2, H3, H4, H6 and H7": "1 P at 1.42 to 1.43 Å and 1 Cs at 3.20 to 3.55 Å", "H5": "1 P at 1.43 Å and 1 Cs at 3.09 Å"}, "lowest_mixture_of_other_formulas": [{"formula": "PH3", "space_group": "Pnma", "share_of_atoms": 0.556, "formation_energy_eV_per_atom": -0.032, "structure_is_from": "our own calculations"}, {"formula": "Cs3P7", "space_group": "P4_1", "share_of_atoms": 0.278, "formation_energy_eV_per_atom": -0.558, "structure_is_from": "the Materials Project"}, {"formula": "H2", "share_of_atoms": 0.167}], "energy_above_that_mixture_meV_per_atom": 40}, "structure": {"cell": {"a": 5.982, "b": 6.153, "c": 7.01, "alpha": 111.19, "beta": 96.48, "gamma": 113.25}, "sites": [["Cs", "1a", 0, 0, 0], ["P", "1a", 0.2848, 0.2073, 0.5927], ["P", "1a", 0.2779, 0.5678, 0.7899], ["P", "1a", 0.6261, 0.7619, 0.4448], ["P", "1a", 0.7401, 0.4873, 0.2299], ["H", "1a", 0.0702, 0.4753, 0.8737], ["H", "1a", 0.129, 0.6067, 0.6436], ["H", "1a", 0.364, 0.6434, 0.3317], ["H", "1a", 0.5553, 0.3246, 0.6743], ["H", "1a", 0.5471, 0.3715, 0.0317], ["H", "1a", 0.6085, 0.2829, 0.2878], ["H", "1a", 0.7057, 0.9451, 0.3572]], "relaxed_in": "r²SCAN", "before_relaxation": {"source": "a calculated one from the Alexandria database", "space_group": "P1", "cell": {"a": 6.069, "b": 6.23, "c": 6.951, "alpha": 112.59, "beta": 94.9, "gamma": 114.09}, "sites": [["Cs", "1a", 0, 0, 0], ["P", "1a", 0.2735, 0.198, 0.5893], ["P", "1a", 0.2889, 0.5734, 0.7952], ["P", "1a", 0.6262, 0.7539, 0.4466], ["P", "1a", 0.7354, 0.474, 0.2235], ["H", "1a", 0.0863, 0.4933, 0.8903], ["H", "1a", 0.1402, 0.6082, 0.6486], ["H", "1a", 0.3668, 0.6356, 0.3316], ["H", "1a", 0.5415, 0.3069, 0.6657], ["H", "1a", 0.5462, 0.3594, 0.0219], ["H", "1a", 0.5936, 0.2699, 0.28], ["H", "1a", 0.7096, 0.9365, 0.3584]]}}, "notes_on_the_results": {"notes": ["DFT reaches this structure both by itself and after a learned potential has taken the relaxation's first steps. No distortion of lower symmetry was looked for, except any that an order of spins or orbitals brings, so the crystal may be unstable against one.", "No moments survive from a start with parallel spins.", "The band gap is indirect, from the zone-boundary point k = (0, 0.5, −0.5) to a point near k = (−0.22, 0.33, 0.21). The least direct gap lies at a point near k = (−0.07, 0.41, 0.22). Here k is in the reciprocal axes of the conventional cell."]}, "run_times": {"relaxation_and_ground_state": ["The learned potential PET-MAD, first guess at the structure, which DFT may not use (12 atoms): 14 s on 4 vCPUs (AMD EPYC).", "r²SCAN single point, 2 runs (12 atoms, 48 k-points, spin-polarised): 35 to 36 s each on 4 vCPUs (Intel Xeon).", "r²SCAN single point (12 atoms, 210 k-points): 10 s on 16 vCPUs (Intel Xeon).", "r²SCAN relaxation, 2 runs (12 atoms): 7 s (36 k-points, 8 steps) and 15 s (48 k-points, 15 steps) on 16 vCPUs (Intel Xeon).", "r²SCAN single point with band energies, 3 runs (12 atoms, 48 k-points): from 9 s (bands at 81 k-points) to 10 s (bands at 185 k-points) on 16 vCPUs (Intel Xeon), summing to 28 s.", "Together these used 22 vCPU-minutes."]}}